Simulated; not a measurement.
{"formula": "CdIn4Sb4Se", "space_group": "R3m", "property": "refractive index and optical absorption", "method": {"name": "r²SCAN+rVV10 by independent particles, moved to HSE06's gap, without excitons, local fields, phonons or spin–orbit coupling", "program": "dft"}, "caution": "Some of these results are doubtful; see the notes after them.", "structure": {"cell": {"a": 4.57, "c": 55.59}, "sites": [["Cd", "3a", 0, 0, 0], ["In", "3a", 0, 0, 0.1983], ["In", "3a", 0, 0, 0.3957], ["In", "3a", 0, 0, 0.5997], ["In", "3a", 0, 0, 0.7968], ["Sb", "3a", 0, 0, 0.1473], ["Sb", "3a", 0, 0, 0.5487], ["Sb", "3a", 0, 0, 0.7458], ["Sb", "3a", 0, 0, 0.9501], ["Se", "3a", 0, 0, 0.3484]], "relaxed_in": "r²SCAN+rVV10", "starting_structure": "a calculated one, made by putting other elements into a structure from the Materials Project or the Crystallography Open Database and relaxing it with the learned potential PET-OMat"}, "values": {"refractive_index_at_589_nm": null, "onset_of_direct_absorption_at_1_per_μm_eV": null}, "ground_state": {"method": "r²SCAN+rVV10", "program": "dft", "energy_above_hull_meV_per_atom": 18, "magnetic_order": "none"}, "notes_on_the_results": {"notes": ["The unshifted direct gap is under 0.15 eV. The dipoles grow as one over that gap, and a shift doesn't shrink them, so the absorption near the edge can be far too high. So none of the figures in these notes is given as a value.", "Optical spectrum by independent particles, in the DFT code with r²SCAN+rVV10, without excitons, local fields, phonons or spin–orbit coupling. Every transition is moved up by 0.26 eV, which makes the least direct gap 0.32 eV, as in HSE06. That is also its band gap.", "The transition across r²SCAN+rVV10's least direct gap, at Γ, is allowed: its Kane energy 2|p|²/m is 6.68 eV, as a mean over polarisations (10 across c and 0.00 along c). That is summed over the 2 transitions within about 0.03 eV of the lowest.", "Averaged over polarisations, absorption reaches 1 per μm (10⁴ cm⁻¹) at 0.35 eV, which is 0.04 eV above the band gap of 0.32 eV, and 10 per μm at 1.80 eV. At 589 nm (2.10 eV) it is 20 per μm.", "Some polarisation reaches 1 per μm at 0.33 eV, and at 0.76 eV all of them do, a spread of 0.43 eV. By axis, it is first reached at 0.33 eV across c and 0.76 eV along c.", "Up to 7 eV, the mean ε₂ has peaks of 13 at 2.3 eV and 18 at 4.0 eV.", "With the ions held, the mean permittivity is 13.16 in the static limit, for a long-wave index of 3.63 and a birefringence of 0.226. At 589 nm the mean refractive index is 4.34 (4.36 across c and 4.30 along c), with a birefringence of 0.067. That photon's energy lies above the direct gap, so the index there is the real part of a complex one, and can change fast with the wavelength. The mean index doesn't rise from 656 nm to 486, where it is 4.10 and 3.50, so it has no Abbe number.", "Sunlight (AM1.5G) offers 68.7 mA/cm² above the band gap of 0.32 eV, of which a film 500 nm thick on a mirror, with no reflection at its front, absorbs 64.7. With only the radiative loss of a perfect absorber with that gap, the film's efficiency would be 5.5%.", "The shift exceeds the gap that it corrects, so the strength of the absorption near the edge is uncertain. If p, d or f levels of Sb form a band edge, spin–orbit coupling mixes them, which can shrink the spread between polarisations.", "The remaining notes are on the crystal's structure and ground state.", "In r²SCAN+rVV10, a gap as narrow as this crystal's is often half the real one, or less."], "on_the_method": {"known_error": "Our tests don't cover a spectrum that fails its checks."}}, "run_times": {"this_property": ["HSE06 single point (10 atoms, 49 k-points): 23 s on 16 vCPUs (AMD EPYC).", "HSE06 single point with band energies, 2 runs (10 atoms, 49 k-points, bands at 3 k-points): 39 to 46 s each on 16 vCPUs (AMD EPYC).", "r²SCAN+rVV10 single point with independent-particle optics, 2 runs (10 atoms, 200 k-points): 52 s (1 k-point for the optics, 14 empty bands) and 12 min (58 empty bands) on 4 vCPUs (AMD EPYC).", "Together these used 82 vCPU-minutes."]}}